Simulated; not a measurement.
{"formula": "La3B2N4", "space_group": "Immm", "property": "shifts of the vibrations at Γ with pressure", "method": {"name": "harmonic modes at Γ, from force constants by perturbation theory in r²SCAN, in cells with 2% less and more volume, with the shape and atoms relaxed", "program": "The DFT code, with our own scripts for the modes and their slopes", "known_error": "In our only test on a metal, Sb, the slope was nearly twice the measured one, while in 14 insulators without moments, half of 62 measured slopes, all under 10 cm⁻¹ per GPa, were met within 0.4."}, "notes": ["A Grüneisen parameter is −d ln ν/d ln V, and a slope is that times the frequency over the bulk modulus, both at zero pressure and 0 K.", "In our tests, two codes' Grüneisen parameters differed by up to 0.15 for lines above 170 cm⁻¹, and mostly by up to 0.4 for those from 90 to 150, and none under 90 was compared. For a line near 90 cm⁻¹ that pressure softens fast, they were −5.9 and −4.4.", "In our tests on 20 non-magnetic metals in r²SCAN, 1.5 times the k-points along each axis changed the highest line's Grüneisen parameter by 3% or less in 18, and by 10 and 14% in the other two.", "The k-points can move a metal's low modes far: in our tests a denser mesh raised one by half in one metal, and made a large imaginary one real in another."], "caution": "Some of these results are doubtful; see the notes after them.", "structure": {"cell": {"a": 3.632, "b": 6.418, "c": 11.003}, "sites": [["La", "2a", 0, 0, 0], ["La", "4j", 0.5, 0, 0.2993], ["B", "4h", 0, 0.1417, 0.5], ["N", "8l", 0, 0.2542, 0.3829]], "relaxed_in": "r²SCAN", "starting_structure": "a calculated one from the Materials Project"}, "values": {"highest_mode_slope_cm-1_per_GPa": 4.5, "highest_mode_gruneisen_parameter": 0.6, "least_gruneisen_parameter_of_modes_from_50_cm-1": 0.29, "modes": [{"frequency_cm-1": 80, "symmetry": "B3u", "allowed_in": "infrared", "gruneisen_parameter": 5.2, "slope_cm-1_per_GPa": 2.9, "kinetic_energy_and_motion": "La 98%"}, {"frequency_cm-1": 120, "symmetry": "B2g", "allowed_in": "Raman", "gruneisen_parameter": 1.0, "slope_cm-1_per_GPa": 0.9, "kinetic_energy_and_motion": "La 98%"}, {"frequency_cm-1": 128, "symmetry": "B2u", "allowed_in": "infrared", "gruneisen_parameter": 2.1, "slope_cm-1_per_GPa": 1.9, "kinetic_energy_and_motion": "La 100%"}, {"frequency_cm-1": 137, "symmetry": "Ag", "allowed_in": "Raman", "gruneisen_parameter": 1.9, "slope_cm-1_per_GPa": 1.9, "kinetic_energy_and_motion": "La 100%"}, {"frequency_cm-1": 153, "symmetry": "B1u", "allowed_in": "infrared", "gruneisen_parameter": 1.1, "slope_cm-1_per_GPa": 1.2, "kinetic_energy_and_motion": "La 93%"}, {"frequency_cm-1": 174, "symmetry": "B3g", "allowed_in": "Raman", "gruneisen_parameter": 1.22, "slope_cm-1_per_GPa": 1.5, "kinetic_energy_and_motion": "La 97%"}, {"frequency_cm-1": 237, "symmetry": "B2u", "allowed_in": "infrared", "gruneisen_parameter": 2.98, "slope_cm-1_per_GPa": 5.0, "kinetic_energy_and_motion": "N 65%, B 19%, La 16%; shifts B₂N₄ groups"}, {"frequency_cm-1": 240, "symmetry": "B3u", "allowed_in": "infrared", "gruneisen_parameter": 2.53, "slope_cm-1_per_GPa": 4.3, "kinetic_energy_and_motion": "N 60%, B 22%, La 18%; shifts B₂N₄ groups"}, {"frequency_cm-1": 250, "symmetry": "B3g", "allowed_in": "Raman", "gruneisen_parameter": 2.63, "slope_cm-1_per_GPa": 4.7, "kinetic_energy_and_motion": "N 93%; turns B₂N₄ groups"}, {"frequency_cm-1": 273, "symmetry": "B1g", "allowed_in": "Raman", "gruneisen_parameter": 2.1, "slope_cm-1_per_GPa": 4.0, "kinetic_energy_and_motion": "N 89%; turns B₂N₄ groups"}, {"frequency_cm-1": 291, "symmetry": "B1u", "allowed_in": "infrared", "gruneisen_parameter": 1.99, "slope_cm-1_per_GPa": 4.1, "kinetic_energy_and_motion": "N 58%, La 23%, B 20%; shifts B₂N₄ groups"}, {"frequency_cm-1": 293, "symmetry": "Au", "allowed_in": "neither Raman nor infrared", "gruneisen_parameter": 1.62, "slope_cm-1_per_GPa": 3.4, "kinetic_energy_and_motion": "N 100%; bends B₂N₄ groups"}, {"frequency_cm-1": 296, "symmetry": "B2g", "allowed_in": "Raman", "gruneisen_parameter": 1.69, "slope_cm-1_per_GPa": 3.5, "kinetic_energy_and_motion": "N 98%; turns B₂N₄ groups"}, {"frequency_cm-1": 424, "symmetry": "B1u", "allowed_in": "infrared", "gruneisen_parameter": 1.16, "slope_cm-1_per_GPa": 3.5, "kinetic_energy_and_motion": "N 92%; bends B₂N₄ groups"}, {"frequency_cm-1": 486, "symmetry": "Ag", "allowed_in": "Raman", "gruneisen_parameter": 1.45, "slope_cm-1_per_GPa": 5.0, "kinetic_energy_and_motion": "N 84%, B 16%; bends B₂N₄ groups"}, {"frequency_cm-1": 491, "symmetry": "B3u", "allowed_in": "infrared", "gruneisen_parameter": 0.63, "slope_cm-1_per_GPa": 2.2, "kinetic_energy_and_motion": "B 73%, N 27%; bends B₂N₄ groups"}, {"frequency_cm-1": 506, "symmetry": "B3g", "allowed_in": "Raman", "gruneisen_parameter": 0.79, "slope_cm-1_per_GPa": 2.8, "kinetic_energy_and_motion": "N 82%, B 18%; bends B₂N₄ groups"}, {"frequency_cm-1": 604, "symmetry": "B2u", "allowed_in": "infrared", "gruneisen_parameter": 0.52, "slope_cm-1_per_GPa": 2.2, "kinetic_energy_and_motion": "N 73%, B 27%; bends B₂N₄ groups"}, {"frequency_cm-1": 692, "symmetry": "B1g", "allowed_in": "Raman", "gruneisen_parameter": 0.29, "slope_cm-1_per_GPa": 1.4, "kinetic_energy_and_motion": "B 89%; bends B₂N₄ groups"}, {"frequency_cm-1": 710, "symmetry": "Ag", "allowed_in": "Raman", "gruneisen_parameter": 0.87, "slope_cm-1_per_GPa": 4.4, "kinetic_energy_and_motion": "N 72%, B 28%; stretches B–B"}, {"frequency_cm-1": 921, "symmetry": "B2u", "allowed_in": "infrared", "gruneisen_parameter": 0.65, "slope_cm-1_per_GPa": 4.2, "kinetic_energy_and_motion": "N 51%, B 49%; stretches B–N symmetrically"}, {"frequency_cm-1": 945, "symmetry": "Ag", "allowed_in": "Raman", "gruneisen_parameter": 1.08, "slope_cm-1_per_GPa": 7.2, "kinetic_energy_and_motion": "B 56%, N 44%; stretches B–N symmetrically"}, {"frequency_cm-1": 1020, "symmetry": "B1u", "allowed_in": "infrared", "gruneisen_parameter": 0.66, "slope_cm-1_per_GPa": 4.7, "kinetic_energy_and_motion": "B 66%, N 34%; stretches B–N antisymmetrically"}, {"frequency_cm-1": 1055, "symmetry": "B3g", "allowed_in": "Raman", "gruneisen_parameter": 0.6, "slope_cm-1_per_GPa": 4.5, "kinetic_energy_and_motion": "B 77%, N 23%; stretches B–N antisymmetrically"}], "bulk_modulus_GPa": 142, "percent_change_of_axes_for_1_percent_of_volume": {"a": 0.45, "b": 0.27, "c": 0.28}}, "ground_state": {"method": "r²SCAN", "program": "dft", "energy_above_hull_meV_per_atom": 0, "magnetic_order": "none"}, "notes_on_the_results": {"notes": ["If it's really a metal, free electrons largely hide the infrared lines.", "A separate calculation of its harmonic spectrum, by frozen waves, found no imaginary mode at its own wavevectors."]}, "run_times": {"this_property": ["r²SCAN relaxation in a fixed cell, 6 runs (9 atoms, 768 k-points): from 8 s (2 steps) to 20 s (4 steps) on 16 vCPUs, summing to 76 s.", "r²SCAN DFPT Γ-point phonons with their ground state, 3 runs (9 atoms, 768 k-points): 4.0 to 7.7 min each on 16 vCPUs, summing to 17 min.", "Together these used 5.0 vCPU-hours."]}}